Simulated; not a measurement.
{"material": "amorphous Nb₅₀Ta₅₀ oxide", "nominal_atomic_percent": {"Nb": 14.29, "O": 71.43, "Ta": 14.29}, "how_its_cells_were_made": "The learned potential PET-MAD-S 1.6 cooled 6 melts of about 98 atoms (starting temperature 4000 to 4400 K) at 89 to 98 K/ps, with its pressure corrected to DFT's, to 45% of their starting temperature, and then to 300 K in a few ps. VASP, in r²SCAN+rVV10 without spin, then relaxed each glass's atoms and volume at 0 K. Springs kept the hot anions from pairing. So fast a quench leaves more disorder than a real glass has, and the composition may really crystallise or unmix.", "cell": "Number 4 of 6. One cell's values scatter about the glass's.", "atoms_in_the_cell": {"Nb": 14, "O": 70, "Ta": 14}, "structure": {"method": "A learned potential's quench, last relaxed in r²SCAN+rVV10 by our DFT code.", "cubic_cell_side_angstrom": 11.161, "positions_angstrom": {"Nb": [[6.76, 4.24, 6.02], [1.16, 9.39, 5.33], [8.36, 6.71, 7.26], [0.55, 6.46, 7.79], [0.16, 9.56, 8.51], [5.93, 2.81, 1.99], [4.0, 6.59, 5.17], [2.41, 3.12, 3.19], [5.91, 5.47, 11.05], [8.47, 9.81, 5.97], [10.04, 9.08, 3.07], [4.79, 0.03, 5.54], [4.53, 2.62, 8.18], [0.93, 0.33, 1.99]], "O": [[10.51, 5.21, 8.58], [9.53, 2.62, 9.66], [10.32, 10.62, 1.96], [4.37, 10.25, 7.27], [6.27, 2.47, 8.79], [5.67, 9.72, 1.92], [1.34, 1.63, 8.28], [4.27, 3.34, 2.77], [4.03, 6.45, 7.04], [2.13, 7.82, 4.93], [4.15, 6.0, 11.02], [4.11, 8.11, 9.2], [10.27, 3.72, 0.96], [6.36, 9.86, 9.25], [8.42, 7.16, 9.06], [4.73, 8.15, 4.4], [0.54, 2.15, 2.74], [6.86, 3.64, 3.9], [5.49, 5.58, 4.78], [11.13, 7.96, 9.33], [10.26, 9.23, 5.21], [9.47, 9.38, 7.7], [3.89, 0.86, 8.98], [6.4, 10.05, 5.25], [8.23, 9.26, 3.8], [6.21, 4.89, 1.85], [3.72, 4.08, 8.89], [8.78, 0.28, 4.97], [5.97, 1.4, 5.45], [10.35, 0.02, 9.22], [5.81, 5.78, 9.18], [7.51, 8.14, 6.38], [10.66, 4.81, 4.49], [4.44, 10.78, 3.72], [8.95, 5.2, 2.61], [2.86, 5.53, 4.07], [0.74, 0.97, 0.17], [2.73, 1.21, 2.52], [8.13, 4.54, 10.34], [3.7, 1.51, 6.6], [7.67, 2.51, 1.0], [10.03, 6.79, 6.64], [1.24, 5.74, 6.22], [0.66, 3.52, 10.12], [1.99, 6.15, 8.96], [7.99, 2.84, 6.07], [0.79, 10.12, 3.62], [2.26, 2.91, 4.87], [5.75, 3.52, 11.03], [8.84, 9.34, 10.47], [6.66, 1.31, 2.99], [6.79, 7.33, 3.01], [7.1, 6.97, 0.29], [7.91, 5.72, 5.19], [5.1, 3.68, 6.66], [9.24, 2.49, 3.5], [2.65, 10.6, 5.6], [4.92, 1.39, 1.1], [2.28, 10.27, 1.5], [0.0, 7.45, 3.46], [10.18, 6.24, 11.11], [7.85, 0.8, 10.12], [4.22, 10.3, 11.06], [1.11, 4.64, 2.7], [0.64, 10.74, 6.85], [2.11, 10.1, 8.86], [9.34, 8.14, 1.63], [7.75, 11.03, 7.29], [0.9, 8.32, 7.09], [7.49, 5.01, 7.54]], "Ta": [[0.94, 6.0, 4.28], [2.43, 0.27, 7.45], [7.31, 5.56, 3.36], [3.91, 6.21, 9.0], [7.52, 2.69, 10.33], [4.11, 10.99, 1.72], [10.14, 4.51, 10.34], [6.2, 9.04, 3.55], [4.5, 9.97, 9.26], [10.38, 3.79, 2.81], [8.21, 10.5, 9.08], [0.15, 1.76, 9.74], [7.78, 1.76, 4.47], [8.8, 7.54, 10.98]]}}, "density": {"method": "The volume that VASP's r²SCAN+rVV10 gave after the learned potential's quench.", "known_error": "It was 4% from the measured density (root mean square) in 45 oxide glasses and dense films.", "g_per_cm3": 5.92}, "thermal_conductivity": {"method": "Calculated by the harmonic theory of Allen and Feldman, in r²SCAN+rVV10 without spin, by our plane-wave PAW DFT code. That relaxed the cell's atoms again at its volume, to 0.003 eV/Å, and found its force constants by perturbation theory, at 500 eV and Γ. They were interpolated to 4×4×4 wavevectors, with the long-ranged forces of the Born charges. A mode's diffusivity sums its couplings to the others by the heat flux, and we gave that sum's delta function a Gaussian's standard deviation of 1.1 meV, which is four spacings of the lower half of the modes. The modes have Bose–Einstein statistics, and the structure is frozen at every temperature. Anharmonicity, the long free paths of sound waves, any electrons' heat and a film's interfaces are left out.", "known_error": "It usually reads low, and it failed its check on films. For about 55 bulk oxide glasses at room temperature, it gave a median 0.8 of the measured value, and 0.65 to 1.1 for eight in ten. About a quarter of those were measured as diffusivities, which we multiplied by our own heat capacities. For 19 oxide and nitride films the median was 0.8 too, but that range was 0.5 to 1.6, and it predicted the changes between one laboratory's films no better than assuming none. In–Zn and In–Ga–Zn oxides read 0.45 to 0.75, and no oxide of Hf or Zr could be checked. Other temperatures are nearly unchecked, and the cold values can be much lower still, as Si₃N₄'s was at 100 K.", "at_300_k_w_per_m_k": 0.704, "along_x_y_and_z_at_300_k_w_per_m_k": [0.721, 0.729, 0.663], "by_temperature_w_per_m_k": {"100 K": 0.359, "150 K": 0.492, "200 K": 0.586, "250 K": 0.654, "300 K": 0.704, "400 K": 0.77, "500 K": 0.808, "600 K": 0.832}}, "dielectric_response": {"method": "Perturbation theory in r²SCAN+rVV10 by our DFT code, on a shifted 2×2×2 mesh, with the ions' part from the harmonic modes at Γ. One soft mode can dominate that part in a cell.", "known_error": "These weren't themselves checked against measurements. In 356 oxide cells both constants were a median 2% above those of a method in VASP, whose static constant erred by about 25% against measured oxides. That one was 1.6 to 1.8 times too high for five of nine films with much La or Zr, and only 0.4 to 0.6 of the four highest measured constants, those of Nb₂O₅, SrTa₂O₆, LaLuO₃ and a bismuth borate.", "electronic_dielectric_constant": 4.49, "static_dielectric_constant": 24.7, "mean_born_charges_e": {"Nb": 6.03, "O": -2.53, "Ta": 6.63}}, "run_times": ["r²SCAN+rVV10 relaxation, perturbation theory with a field and Allen–Feldman sums in our DFT code (98 atoms): 612 s on 16 vCPUs (AMD EPYC)."]}